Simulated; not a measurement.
{"formula": "Ta3Nb2W4", "space_group": "C2/m", "property": "Bader charges", "method": {"name": "r²SCAN, with Bader's analysis of the density", "program": "our DFT code", "known_error": "In our tests on over 100 crystals, our DFT code's and VASP's mean charges of an element differed by 0.01 e in the median, and by about 0.3 e at most, in perchlorates, where our DFT code's match a calculation with all the electrons."}, "notes": ["Sites are numbered by element in the order of the structure's list, and are given only where an element's atoms differ by 0.05 e or more.", "A Bader charge is not an oxidation state: in a salt it's usually smaller, and in an alloy it also counts how the atoms share the space.", "Our own script averages the atoms' charges, and gives any maximum of the density on a bond between two like atoms of a non-metal or metalloid to those atoms.", "Electrons between the atoms, as in an electride, count as an atom's unless the density has a maximum there.", "The values leave out spin–orbit coupling."], "structure": {"cell": {"a": 13.709, "b": 3.218, "c": 7.278, "beta": 108.41}, "sites": [["Ta", "2a", 0, 0, 0], ["Ta", "4i", 0.109, 0, 0.662], ["Nb", "4i", 0.3307, 0, 0.9947], ["W", "4i", 0.2203, 0, 0.3399], ["W", "4i", 0.4416, 0, 0.665]], "relaxed_in": "r²SCAN", "starting_structure": "a calculated one from the Alexandria database"}, "values": {"mean_charges_e": {"Ta": 0.49, "Nb": 0.31, "W": -0.52}, "charges_of_unlike_sites_e": {"Ta1": 0.42, "Ta2": 0.52, "W1": -0.42, "W2": -0.63}, "mean_basin_volumes_Å3": {"Ta": 15.8, "Nb": 15.7, "W": 18.4}}, "ground_state": {"method": "r²SCAN", "program": "our DFT code", "energy_above_hull_meV_per_atom": 20, "magnetic_order": "none"}, "run_times": {"this_property": ["Our DFT code, r²SCAN single point with Bader charges (9 atoms, 648 k-points): 22 s on 16 vCPUs (AMD EPYC)."]}}